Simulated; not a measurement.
{"formula": "Na", "space_group": "R-3m", "property": "plasma frequency and Fermi velocity", "method": {"name": "r²SCAN", "program": "The DFT code and BoltzTraP2 26.3.1", "known_error": "In our tests on 28 metals, its plasma frequencies missed the measured ones by 13% in the median and were mostly too high, most of all in the magnets Fe and FeSn, at 1.7 and 2.6 times the measured."}, "notes": ["BoltzTraP2 interpolated the bands from 256 irreducible k-points. The sums over the Fermi surface are at 300 K, without spin–orbit coupling. The plasma frequency is Drude's, unscreened. All electrons are taken to have one mean free path λ, which isn't calculated. Correlations that make electrons heavier are left out."], "values": {"plasma_frequency_eV": 6.19, "rms_fermi_velocity_1e5_m_per_s": 11.1, "resistivity_times_mean_free_path_1e-16_ohm_m2": 14.3, "lowest_plasma_frequency_eV": 6.19, "highest_plasma_frequency_eV": 6.21, "resistivity_times_mean_free_path_along_best_axis_1e-16_ohm_m2": 14.2, "resistivity_times_mean_free_path_along_worst_axis_1e-16_ohm_m2": 14.6}, "measured": ["Measured on Na (bcc, Im-3m): plasma energy 5.71 eV (optical).", "Measured on Na (Im-3m): plasma energy 5.91 eV (from optical plasma edge, core polarisation neglected)."], "structure": {"cell": {"a": 3.77, "c": 27.604}, "sites": [["Na", "3a", 0, 0, 0], ["Na", "6c", 0, 0, 0.2222]], "relaxed_in": "r²SCAN", "starting_structure": "a calculated one from the Materials Project"}, "ground_state": {"method": "r²SCAN", "program": "dft", "energy_above_hull_meV_per_atom": 0, "magnetic_order": "none"}, "notes_on_the_results": {"notes": ["The plasma frequency is 6.19 eV in the ab plane and 6.21 along c, with a root mean square of 6.19. On their own k-mesh, these sums have 0.45 states per eV and atom at the Fermi level.", "The resistivity times λ is 14.2 × 10⁻¹⁶ Ω m² in the ab plane and 14.6 along c, with a harmonic mean of 14.3."]}, "run_times": {"this_property": ["r²SCAN single point with band energies, 3 runs (3 atoms, 432 k-points): from 6 s (bands at 80 k-points) to 9 s (bands at 320 k-points) on 4 vCPUs (AMD EPYC), summing to 23 s.", "BoltzTraP2, band interpolation and Boltzmann transport, 2 runs (3 atoms, 3 bands): 8 s (80 irreducible k-points) and 8 s (256 irreducible k-points) on 4 vCPUs (AMD EPYC).", "Together these used 2.6 vCPU-minutes."]}}